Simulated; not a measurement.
{"formula": "NiPdF6", "space_group": "R-3", "property": "refractive index and optical absorption", "method": {"name": "r²SCAN+U by independent particles, moved to HSE06's gap, without excitons, local fields, phonons or spin–orbit coupling", "program": "dft", "known_error": "We have no test on magnets, and in our tests on 54 other crystals with direct gaps over 1.2 eV, it missed the refractive index measured below the gap by 3% on average."}, "notes": ["In a magnet one shift for all transitions is crude, and those within an ion's own shell, which colour many such crystals, are missing.", "The onsets share the error of HSE06's gap. In our tests on 44 magnetic insulators of 3d metals, HSE06 missed the measured gap, mostly an edge of absorption, by 0.7 eV on average, and was usually too wide.", "Coordinates of k are in the reciprocal axes of the conventional cell.", "The remaining notes are on the crystal's structure and ground state.", "In our tests on five chlorides and bromides, the gap in r²SCAN with a U was up to 1.5 eV too narrow. We have tested no fluoride, whose gap may be several eV too narrow.", "r²SCAN+U can choose the wrong magnetic order, or give one to a crystal that really has none."], "structure": {"cell": {"a": 4.897, "c": 13.542}, "sites": [["Ni", "3a", 0, 0, 0], ["Pd", "3b", 0, 0, 0.5], ["F", "18f", -0.0077, 0.3449, 0.751]], "relaxed_in": "r²SCAN+U (U = 2.4 eV on Ni)", "starting_structure": "a calculated one from the Materials Cloud three-dimensional crystals database, as copied in the data set Massive Atomic Diversity"}, "values": {"refractive_index_at_long_wavelengths": 1.93, "electronic_permittivity": 3.73, "refractive_index_at_589_nm": 2.03, "refractive_index_at_589_nm_by_polarisation": {"across c": 2.01, "along c": 2.06}, "birefringence_at_long_wavelengths": 0.043, "birefringence_at_589_nm": 0.055, "abbe_number": 12, "onset_of_direct_absorption_at_1_per_μm_eV": 3.57, "onset_above_band_gap_eV": 0.21, "onset_of_direct_absorption_at_10_per_μm_eV": 3.75, "direct_absorption_at_589_nm_per_μm": 0, "efficiency_of_an_ideal_solar_cell_0.5_μm_thick_by_direct_absorption_percent": 1.0}, "ground_state": {"method": "r²SCAN+U", "program": "dft", "energy_above_hull_meV_per_atom": 0, "magnetic_order": "ferromagnetic"}, "notes_on_the_results": {"notes": ["Every transition is moved up by 1.30 eV, which makes the least direct gap 3.44 eV, as in HSE06. The band gap in HSE06 is 3.36 eV, and without a phonon or the flip of a spin nothing is absorbed between the two.", "The transition across r²SCAN+U's least direct gap, at the zone-boundary point k = (0, 0.5, 1), is forbidden or nearly so: its Kane energy 2|p|²/m is under 0.01 eV. The first transition at that point whose mean Kane energy is 1 eV or more lies 2.63 eV higher.", "The polarisations' onsets lie close together: their spread, from where one reaches 1 per μm to where all do, is 0.01 eV.", "Up to 10 eV, the mean ε₂, smoothed, has peaks of 6.1 at 4.3 eV, 4.7 at 5.7 eV and 6.1 at 7.5 eV."]}, "run_times": {"this_property": ["HSE06 single point with band energies (8 atoms, 98 k-points, bands at 3 k-points, spin-polarised): 35 s on 16 vCPUs (AMD EPYC).", "r²SCAN+U single point with independent-particle optics, 2 runs (8 atoms, 8×8×8 k-mesh, spin-polarised): 72 s (1 k-point for the optics, 22 empty bands) and 15 min (33 empty bands) on 4 vCPUs.", "Together these used 74 vCPU-minutes."]}}